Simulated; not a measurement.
{"formula": "YCuSe2", "space_group": "P2/m", "property": "elastic stiffness", "method": {"name": "r²SCAN, from the stresses under strains of about 1% with the atoms relaxed, at 0 K", "program": "dft", "known_error": "In our tests of r²SCAN on semiconductors and insulators without moments, the bulk modulus was typically 6% from the measured one (167 crystals), and the shear modulus 4%, mostly too high (57)."}, "notes": ["The constants are the independent ones, in Voigt's notation, with x along a and y in the plane of a and b.", "The first three moduli are a polycrystal's, as Hill's means of Reuss's and Voigt's bounds, and they give the sound speeds and the Debye temperature. The hydrostatic bulk modulus is a single crystal's, in the limit of zero pressure. The minimum conductivity is Cahill's estimate of what vibrations alone would carry in the same solid fully disordered, at high temperature, and isn't the crystal's.", "An elastically stable crystal can still have unstable vibrations.", "The remaining notes are on the crystal's structure and ground state.", "r²SCAN puts Cu's and Ag's filled d levels too high, so such a compound's gap is typically 0.6 to 1.1 eV too narrow, and can close."], "structure": {"cell": {"a": 6.448, "b": 4.07, "c": 7.048, "beta": 91.22}, "sites": [["Y", "1a", 0, 0, 0], ["Y", "1f", 0, 0.5, 0.5], ["Cu", "2m", 0.3663, 0, 0.3397], ["Se", "2m", 0.2532, 0, 0.6718], ["Se", "2n", 0.2557, 0.5, 0.1711]], "relaxed_in": "r²SCAN", "starting_structure": "a calculated one from the Alexandria database"}, "values": {"bulk_modulus_GPa": 59.5, "shear_modulus_GPa": 29.8, "young_modulus_GPa": 76.7, "poisson_ratio": 0.29, "elastically_stable": true, "elastic_constants_GPa": {"C11": 111, "C12": 37.9, "C13": 31.8, "C22": 122, "C23": 31.6, "C33": 104, "C44": 39.1, "C55": 18.4, "C66": 24.2, "C15": 6.3, "C25": 8.0, "C35": -2.9, "C46": 7.6}, "density_g_per_cm3": 5.57, "hydrostatic_bulk_modulus_GPa": 59.0, "bulk_modulus_bounds_GPa": [59.0, 60.0], "shear_modulus_bounds_GPa": [27.6, 32.1], "universal_anisotropy_index": 0.82, "bulk_over_shear_modulus": 1.99, "young_moduli_along_x_y_z_GPa": [93.3, 102, 89.2], "linear_compressibilities_along_x_y_z_per_TPa": [5.65, 5.04, 6.26], "longitudinal_sound_speed_km_per_s": 4.22, "transverse_sound_speed_km_per_s": 2.31, "mean_sound_speed_km_per_s": 2.58, "debye_temperature_K": 270, "minimum_lattice_thermal_conductivity_W_per_m_K": 0.61}, "measured": ["Measured on CuYSe2 (trigonal, P-3): density 5.57 g/cm³ (X-ray)."], "ground_state": {"method": "r²SCAN", "program": "dft", "energy_above_hull_meV_per_atom": 7, "magnetic_order": "none"}, "run_times": {"this_property": ["r²SCAN relaxation in a fixed cell for the elastic constants, 5 runs (8 atoms, 90 k-points): from 25 s (3 steps) to 45 s (4 steps) on 4 vCPUs (Intel Xeon), summing to 2.7 min.", "r²SCAN relaxation in a fixed cell for the elastic constants, 4 runs (8 atoms, 90 k-points): from 9 s (4 steps) to 19 s (5 steps) on 16 vCPUs, summing to 50 s.", "Together these used 24 vCPU-minutes."]}}